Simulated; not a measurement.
{"formula": "SbS2", "space_group": "C2/m", "property": "Seebeck coefficient against doping and temperature", "of": {"carriers": "holes"}, "method": {"name": "Boltzmann equation at a constant relaxation time, on r²SCAN's bands with spin–orbit coupling and without rVV10", "program": "The DFT code and BoltzTraP2 26.3.1", "known_error": "In our only tests with gaps over 1 eV in r²SCAN, on three oxides and TiCoSb, whose gaps reach 2.2 eV, it fell short of all 14 measured coefficients, typically by a third. Our checks add no k-points between the lines that a note describes, so a value can occasionally be off by several times what they show, above all where many bands cross near an edge, as in a supercell."}, "notes": ["Each mass is that of one parabolic band with as many holes and the same conductivity or Seebeck coefficient.", "The values without an axis are for grains of all orientations side by side. In so low a symmetry the axes are the conductivity's principal ones, which are found anew at each doping and temperature.", "While one sign of carrier conducts, the coefficient depends on how the relaxation time changes with energy, and not on its length. The second set of values has scattering in proportion to the density of states, which in doped crystals missed measurements by more, nearly always falling short, and sometimes had the wrong sign.", "Doping only moves the Fermi level in the static crystal's bands, which is crude at 10²¹ per cm³. Phonon drag and polarons are left out, and whether the crystal can be so doped or so heated isn't calculated.", "The remaining notes are on the crystal's structure and ground state.", "The gap in r²SCAN+rVV10 is typically 20 to 30% too narrow, by our tests."], "values": {"net_doping_per_cm3": [1e+18, 1e+19, 1e+20, 1e+21], "seebeck_coefficient_microvolt_per_K": {"300 K": [498, 304, 136, 61], "600 K": [619, 422, 237, 101], "900 K": [687, 493, 301, 135]}, "seebeck_coefficient_with_scattering_by_density_of_states_microvolt_per_K": {"300 K": [423, 231, 81, 9], "600 K": [528, 332, 147, 26], "900 K": [590, 398, 206, 56]}, "seebeck_coefficient_by_axis_microvolt_per_K": {"best conducting": {"300 K": [495, 302, 140, 54], "600 K": [620, 422, 236, 94], "900 K": [684, 489, 296, 140]}, "second": {"300 K": [504, 310, 132, 64], "600 K": [618, 421, 236, 105], "900 K": [687, 495, 303, 128]}, "third": {"300 K": [453, 260, 117, 95], "600 K": [638, 443, 274, 130], "900 K": [715, 526, 334, 152]}}, "conductivity_over_relaxation_time_1e18_per_ohm_m_s": {"300 K": [0.068, 0.68, 6.2, 42], "600 K": [0.055, 0.54, 5.1, 38], "900 K": [0.044, 0.44, 4.2, 33]}, "conductivity_over_relaxation_time_by_axis_1e18_per_ohm_m_s": {"best conducting": {"300 K": [0.1, 0.98, 9.2, 61], "600 K": [0.081, 0.8, 7.6, 54], "900 K": [0.064, 0.64, 6.1, 48]}, "second": {"300 K": [0.098, 0.97, 8.8, 59], "600 K": [0.078, 0.77, 7.3, 54], "900 K": [0.063, 0.62, 6.0, 47]}, "third": {"300 K": [0.008, 0.076, 0.49, 6.1], "600 K": [0.0056, 0.055, 0.51, 5.5], "900 K": [0.0051, 0.051, 0.5, 4.9]}}, "undoped_seebeck_coefficient_microvolt_per_K": {"600 K": 100, "900 K": 44}, "undoped_seebeck_coefficient_with_scattering_by_density_of_states_microvolt_per_K": {"600 K": 119, "900 K": -81}, "undoped_seebeck_coefficient_by_axis_microvolt_per_K": {"best conducting": {"600 K": -140, "900 K": -124}, "second": {"600 K": 537, "900 K": 346}, "third": {"600 K": -381, "900 K": -209}}, "undoped_conductivity_over_relaxation_time_1e18_per_ohm_m_s": {"600 K": 3.6e-05, "900 K": 0.0042}, "undoped_conductivity_over_relaxation_time_by_axis_1e18_per_ohm_m_s": {"best conducting": {"600 K": 6.1e-05, "900 K": 0.0073}, "second": {"600 K": 4e-05, "900 K": 0.0046}, "third": {"600 K": 5.7e-06, "900 K": 0.00068}}, "undoped_carriers_of_each_sign_per_cm3": {"600 K": 350000000000000.0, "900 K": 4.9e+16}, "fermi_level_below_the_valence_band_top_eV": {"300 K": [-0.08, -0.02, 0.06, 0.22], "600 K": [-0.23, -0.11, 0.02, 0.2], "900 K": [-0.42, -0.24, -0.05, 0.17]}, "conductivity_mass_in_electron_masses": {"300 K": [0.41, 0.42, 0.46, 0.67], "600 K": [0.52, 0.52, 0.55, 0.75], "900 K": [0.64, 0.65, 0.67, 0.84]}, "seebeck_mass_in_electron_masses": {"300 K": [1.0, 1.1, 1.1, 2.1], "600 K": [1.3, 1.3, 1.4, 1.8], "900 K": [1.5, 1.5, 1.6, 1.8]}, "highest_power_factor_over_relaxation_time_1e10_W_per_m_K2_s": {"300 K": 17, "600 K": 41, "900 K": 62}, "doping_at_that_power_factor_per_cm3": {"300 K": 8e+20, "600 K": 6e+20, "900 K": 7e+20}, "seebeck_coefficient_at_that_power_factor_microvolt_per_K": {"300 K": 70, "600 K": 127, "900 K": 157}, "with_a_coefficient_of_at_least_100_microvolt_per_K": {"highest_power_factor_over_relaxation_time_1e10_W_per_m_K2_s": {"300 K": 11}, "doping_at_that_power_factor_per_cm3": {"300 K": 2e+20}, "seebeck_coefficient_at_that_power_factor_microvolt_per_K": {"300 K": 100}}, "gap_of_these_bands_eV": 1.31}, "structure": {"cell": {"a": 15.302, "b": 3.91, "c": 11.586, "beta": 124.03}, "sites": [["Sb", "4i", 0.1174, 0, 0.4148], ["Sb", "4i", 0.1868, 0, 0.0783], ["S", "4i", 0.168, 0, 0.8527], ["S", "4i", 0.2874, 0, 0.6442], ["S", "4i", 0.4187, 0, 0.4486], ["S", "4i", 0.4686, 0, 0.0597]], "relaxed_in": "r²SCAN+rVV10", "starting_structure": "a calculated one from the Open Quantum Materials Database"}, "ground_state": {"method": "r²SCAN+rVV10", "program": "dft", "energy_above_hull_meV_per_atom": 7, "magnetic_order": "none"}, "notes_on_the_results": {"notes": ["The bands have a gap of 1.31 eV, against a gap of 1.33 eV without spin–orbit coupling.", "Within 0.3 eV of their top, the valence bands have maxima at a point near k = (0.99, 0.26, −0.49) (2 valleys), at a point near k = (0.95, 0.22, −0.3) (2 valleys, 0.15 eV lower) and at Γ (one valley, 0.17 eV lower). Here k is in the reciprocal axes of the conventional cell. Valleys with a barrier of under 15 meV between them count as one. Where two bands cross, the interpolation can make the crossing look like a valley.", "The sums count the calculated bands' states within 1.2 eV of the band edges, with BoltzTraP2's limit on the Fermi function's argument (fd._FD_XMAX) set to 60. For the second set, our script finds the mean squared velocity at each energy in bins of 0.005 meV, on up to eight randomly shifted k-meshes.", "BoltzTraP2 interpolated the bands from 892 k-points that symmetry leaves distinct, and misses further points near the edges by about 1 meV. The crystal's lattice planes lie up to 9.6 Å apart, so each k-point near a band edge was put on a line of 12 across the zone, at right angles to those planes. As a check, the sums were repeated with lines of half as many, and with a Fourier series that is smoother from one line to the next, each time with other random shifts. That changes the given tables of Seebeck coefficients and conductivities by 2% or less, with a coefficient's size taken as at least 86 μV/K and at most 500.", "The undoped values hang on the gap, and the coefficient above all on the assumption that electrons and holes have the same relaxation time. At 900 K the two sets disagree even in its sign, so the bands alone don't settle it. At 600 and 900 K they hold only for a perfect crystal, since a real one's defects can outnumber so few carriers. At 300 K so few carriers cross the gap that they aren't given.", "The highest power factor is sought among the dopings of 10¹⁷ to 10²¹ per cm³ that give the coefficient the carriers' own sign, and leave the Fermi level within 0.5 eV of the gap. At 300 K its coefficient is under 100 μV/K in size, so the carriers' own conduction of heat would leave a poor thermoelectric."]}, "run_times": {"this_property": ["r²SCAN single point, 2 runs (12 atoms): 7 s (36 k-points) and 11 s (144 k-points) on 4 vCPUs (AMD EPYC).", "r²SCAN single point with band energies (12 atoms, 36 k-points, bands at 99 k-points): 7 s on 16 vCPUs (AMD EPYC).", "r²SCAN single point with band energies, 3 runs (12 atoms, 36 k-points): from 12 s (bands at 29 k-points) to 15 s (bands at 49 k-points) on 4 vCPUs (AMD EPYC), summing to 41 s.", "r²SCAN+SOC single point with band energies, 3 runs (12 atoms, 36 k-points): from 15 s (bands at 43 k-points) to 48 s (bands at 264 k-points) on 16 vCPUs (AMD EPYC), summing to 1.8 min.", "r²SCAN+SOC single point with band energies, 2 runs (12 atoms, 36 k-points): 90 s (bands at 212 k-points) and 99 s (bands at 211 k-points) on 16 vCPUs (Intel Xeon).", "BoltzTraP2, band interpolation and Boltzmann transport, 3 runs (12 atoms, 11 bands): from 14 s (637 irreducible k-points) to 17 s (892 irreducible k-points) on 4 vCPUs (AMD EPYC), summing to 46 s.", "BoltzTraP2, band interpolation and search for valleys (12 atoms, 11 bands, 475 irreducible k-points): 4 s on 4 vCPUs (AMD EPYC).", "Together these used 89 vCPU-minutes."]}}